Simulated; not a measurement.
{"conductor": "CoSi2 (fluorite)", "grain_boundary": "asymmetric 52.2° boundary (5 -11 3)/(-5 -9 7) (Σ31)", "series": ["Asymmetric high-angle grain boundaries in CoSi2 (fluorite)", "The asymmetric 52.2° boundary (5 -11 3)/(-5 -9 7) (Σ31) in cubic conductors"], "method_of_the_energies": "Plane-wave PAW DFT in our DFT code, at 0 K, without vibrations or spin–orbit coupling. The periodic cell has 225 atoms, and two boundaries about 16 Å apart, which an inversion makes alike. r²SCAN relaxed its atoms (to 0.015 eV/Å, on a coarser mesh, and without the program's test for saddles) and its third vector. The energies are single points on a mesh of 24 k-points in the whole zone, in a single layer along the normal, with a Gaussian smearing of 0.15 eV extrapolated to none, and with the search for lower electronic states on. Those in PBEsol and RPBE are on r²SCAN's structures, scaled evenly to each method's own bulk volume. The plane waves fade out smoothly around 510 eV in r²SCAN, 450 eV in PBEsol and 450 eV in RPBE. The boundary's energy is the excess over the perfect crystal, on the same k-points in the plane, so that much of their error cancels.", "method_of_the_resistance": "Landauer transmission at zero bias between two semi-infinite perfect crystals, from plane-wave PAW DFT in our DFT code, in r²SCAN, PBEsol and LAK (the meta-GGA of Lebeda, Aschebrock and Kümmel), all on one structure. The junction's potential comes from a slab of 323 atoms, with about 15 Å or more of each crystal, k-points that span 38 Å or more, a Gaussian smearing of 0.1 eV and no search for lower electronic states. Each crystal's potential comes from a bulk run of its own. The plane waves fade out smoothly around 510 eV in r²SCAN, 390 eV in PBEsol and 570 eV in LAK. The conductance per area, G, is averaged over the electrons' energies at 300 K, with the atoms at rest, and is summed over 58 inequivalent k-points in r²SCAN, on a fixed mesh of 14×8. With G₁ and G₂ the perfect crystals' ballistic conductances, the specific resistance is 1/G − (1/G₁ + 1/G₂)/2, a formula that takes the arriving electrons' directions to be randomised. 1 fΩ m² is 10⁻¹⁵ Ω m². The junction is one boundary of the periodic cell, cut midway to the next on each side, and not relaxed again. The program's second, refined self-consistent run was left out.", "structure_found_by": "Learned potentials only proposed the structures. 4 independent searches, and one more from their best, made 10,437 trials on the learned PET-MAD-XS, many with annealing, that varied the grains' slide and the boundary's number of atoms, and exchanged unlike atoms, at the crystal's own composition. The learned PET-MAD ranked the best, and another learned potential annealed the lowest again. r²SCAN relaxed 25 candidates, and this is the lowest that ended soundly, as the relaxation's mesh ranked them. No larger repeat was tried, and the search kept the boundary to a layer about 10 Å thick.", "tests": "These tests began from our usual meshes, which have a single layer of k-points along the normal. We tested one randomly drawn high-angle boundary in each of nine conductors, in r²SCAN. Grains about 1.7 times as thick changed the energy by at most 3%. Outside MoSi2, they changed the resistance by 4% in Cu and by under 2% in the rest. In six, 18 Å of each crystal in place of 11, and a finer sum over k-points, each changed the resistance by under 1%. MoSi2's changed by 7% with a longer slab and by 2% with a finer sum. Searches twice as long, from other seeds, changed the energy by at most 1.9% for eight boundaries in elemental metals and eight in compounds, but two of their resistances by 5 and 9%. For one boundary each in CoAl, RhAl, IrAl, NiSi and NiSi2, 22 Å of each crystal in place of 15 changed the resistance by at most 0.4%, though a crystal's potential had strayed by up to 0.5 eV. On 15 ordered grain boundaries in 11 conductors, 25 Å of each crystal in the slab changed the resistance by at most 0.5%. As a second code, SIESTA with TBtrans repeated 21 of our smaller general boundaries and faults in PBEsol, on the same structures and by the same formula. Of those, 9 had guests, and all were drawn at random. Our DFT code's whole resistance differed from SIESTA's by a median 0.9%, and by at most 19%.", "lab_check": "We found no usable measurement of the resistance of a boundary or fault in such a compound. On elemental metals' clean boundaries this method missed its lab check, as in earlier studies, since real polycrystals resisted up to several times as much. These energies haven't been compared with measurements.", "geometry": {"chosen": "At random, from the boundaries with unlike planes on the two sides that fit a small periodic cell, are turned by over 15° and lie over 10° from a symmetric one, leaving out those near Σ3 to Σ11. It stands for a general boundary, but isn't a draw from a real film's.", "lower grain": {"plane": "(5 -11 3)", "along_x": "[-1 -1 -2]"}, "upper grain": {"plane": "(-5 -9 7)", "along_x": "[-1 -1 -2]"}, "disorientation_deg": 52.2, "that_smallest_equivalent_rotation's_axis_from_the_boundary's_normal_deg": 90, "sigma": 31, "largest_strain_of_either_grain_in_the_plane_percent": 0.0, "r²SCAN_lattice_constants_A": [5.316, 5.316, 5.316]}, "doubts": ["Some of these results are doubtful; see the notes after them."], "energy_J_m2": {"r²SCAN": 1.32, "PBEsol": 1.22, "RPBE": 1.07}, "resistance": {"r²SCAN": {"specific_resistance_fOhm_m2": 2.23, "conductance_per_fOhm_m2": 0.2889, "perfect_crystal's_ballistic_conductance_per_fOhm_m2": {"lower grain": 0.805, "upper grain": 0.821}, "percent_of_channels_reflected": {"lower grain": 64.1, "upper grain": 64.8}, "percent_that_must_reflect_for_want_of_a_channel_at_the_same_wavevector_of_this_cell": {"lower grain": 4.0, "upper grain": 6.0}, "change_in_the_resistance_on_every_other_k_point_percent": 0.8}, "PBEsol": {"specific_resistance_fOhm_m2": 2.11, "conductance_per_fOhm_m2": 0.3002, "perfect_crystal's_ballistic_conductance_per_fOhm_m2": {"lower grain": 0.813, "upper grain": 0.827}, "percent_of_channels_reflected": {"lower grain": 63.1, "upper grain": 63.7}, "percent_that_must_reflect_for_want_of_a_channel_at_the_same_wavevector_of_this_cell": {"lower grain": 4.0, "upper grain": 6.0}, "change_in_the_resistance_on_every_other_k_point_percent": 0.3}, "LAK": {"specific_resistance_fOhm_m2": 2.36, "conductance_per_fOhm_m2": 0.2777, "perfect_crystal's_ballistic_conductance_per_fOhm_m2": {"lower grain": 0.797, "upper grain": 0.813}, "percent_of_channels_reflected": {"lower grain": 65.2, "upper grain": 65.9}, "percent_that_must_reflect_for_want_of_a_channel_at_the_same_wavevector_of_this_cell": {"lower grain": 4.0, "upper grain": 6.0}, "change_in_the_resistance_on_every_other_k_point_percent": 0.9}}, "its_range_across_methods_as_percent_of_their_mean": 11.1, "resistivity_that_one_such_boundary_across_a_line_every_10_nm_would_add_uOhm_cm": {"r²SCAN": 22.3, "PBEsol": 21.1, "LAK": 23.6}, "resistance_over_that_of_a_wall_that_scatters_every_electron_at_random": {"r²SCAN": 1.8, "PBEsol": 1.7, "LAK": 1.9}, "copper_by_the_same_methods": {"of": "the same boundary", "specific_resistance_fOhm_m2": {"r²SCAN": 0.193, "PBEsol": 0.193, "LAK": 0.199}, "this_one's_over_that": {"r²SCAN": 12, "PBEsol": 11, "LAK": 12}}, "another_form_of_this_boundary": {"about": "In r²SCAN, the highest form on which one of the searches ended, as the relaxation's mesh ranked them.", "energy_J_m2": 1.37, "specific_resistance_fOhm_m2": 2.13}, "the_boundary": {"about": "In r²SCAN, against the perfect crystal with as many atoms. An atom is disturbed if its dozen or so nearest neighbours lie, as a root mean square, over 0.23 Å from their places on either side, where one of the wrong element counts as missing.", "repeat's_area_A2": 87.9, "excess_volume_A3_per_A2": 0.16, "disturbed_atoms_per_nm2": 55.7, "thickness_of_their_layer_A": 7.7, "change_in_pairs_within_2.48_A_per_nm2": {"Si–Si": 9.1, "Si–Co": -18.2, "Co–Co": 1.1}, "shortest_distances_A": {"Si–Si": {"here": 2.4, "in_the_bulk": 2.66}, "Si–Co": {"here": 2.16, "in_the_bulk": 2.3}, "Co–Co": {"here": 2.47, "in_the_bulk": 3.76}}, "roomiest_hole's_distance_to_its_atoms_A": {"here": 2.28, "in_the_bulk": 2.3}}, "structure": {"repeat_in_the_plane_A": [[6.5102, 0.0, 0.0], [1.085, 13.5085, 0.0]], "lower_crystal": {"fills_the_heights_below_A": -0.053, "vectors_A": [[-6.5102, 0.0, 0.0], [-1.085, -13.5085, 0.0], [1.085, 3.5732, 0.427]], "atoms_A": [["Co", -3.798, -6.754, 0.0], ["Si", -5.968, -6.057, -0.32], ["Si", -10.308, -4.663, -0.961]]}, "atoms_between_A": [["Co", 3.798, 6.754, 0.0], ["Si", 2.714, 10.995, 0.063], ["Si", 5.974, 6.068, 0.32], ["Co", 4.885, 10.297, 0.399], ["Si", 2.723, 1.092, 0.509], ["Si", 7.051, 9.602, 0.713], ["Co", 4.892, 0.404, 0.857], ["Si", 3.79, 4.683, 1.005], ["Si", 1.635, 13.201, 1.167], ["Co", 5.969, 4.001, 1.324], ["Si", 4.868, 8.221, 1.401], ["Si", 1.632, 3.315, 1.631], ["Co", 7.043, 7.536, 1.729], ["Si", 5.989, 11.793, 1.76], ["Si", 2.694, 6.833, 2.016], ["Co", 1.643, 11.069, 2.085], ["Si", 5.988, 1.89, 2.241], ["Si", 3.799, 10.366, 2.428], ["Co", 1.664, 1.202, 2.526], ["Si", 0.517, 5.464, 2.758], ["Si", 3.829, 0.504, 2.885], ["Co", 2.702, 4.788, 3.065], ["Si", 1.6, 9.0, 3.128], ["Si", 4.887, 4.104, 3.349], ["Si", 2.774, 12.585, 3.403], ["Co", 3.761, 8.265, 3.44], ["Si", 5.95, 7.622, 3.746], ["Co", 4.914, 11.87, 3.788], ["Si", 2.751, 2.667, 3.95], ["Si", 7.056, 11.167, 4.074], ["Co", 4.932, 2.008, 4.299], ["Si", 0.588, 1.303, 4.528], ["Si", 3.752, 6.215, 4.529], ["Si", 4.836, 9.789, 4.766], ["Co", 5.93, 5.574, 4.826], ["Si", 1.62, 4.85, 5.092], ["Si", 6.002, 13.386, 5.139], ["Co", 7.003, 9.103, 5.228], ["Co", 1.691, 12.678, 5.372], ["Si", 2.649, 8.307, 5.432], ["Si", 5.968, 3.48, 5.732], ["Si", 3.876, 11.938, 5.811], ["Co", 1.711, 2.729, 6.004], ["Si", 6.954, 7.015, 6.24], ["Si", 1.671, 10.658, 6.322], ["Si", 3.91, 2.057, 6.337], ["Co", 2.604, 6.295, 6.7], ["Si", 1.797, 0.585, 6.701], ["Co", 3.68, 9.782, 6.743], ["Si", 4.869, 5.649, 6.893], ["Si", 5.777, 9.053, 7.074], ["Co", 5.031, 13.424, 7.213], ["Si", 7.213, 12.779, 7.327], ["Si", 2.746, 4.133, 7.527], ["Si", 0.55, 2.705, 7.821], ["Co", 4.937, 3.533, 7.865], ["Si", 3.59, 7.669, 8.198], ["Si", 1.29, 6.183, 8.46], ["Co", 5.808, 7.157, 8.464], ["Si", 2.441, 9.934, 8.551], ["Si", 5.515, 11.708, 8.677], ["Si", 4.529, 1.615, 8.905], ["Co", 4.676, 9.573, 8.995], ["Si", 1.273, 0.193, 9.026], ["Co", 1.267, 11.688, 9.274], ["Si", 6.813, 9.638, 9.609], ["Si", 1.496, 3.911, 9.708], ["Co", 4.487, 13.441, 9.732], ["Si", 4.85, 5.557, 9.782], ["Co", 0.159, 2.022, 9.889], ["Si", 3.494, 11.478, 10.074], ["Co", 3.713, 3.654, 10.126], ["Si", 6.737, 13.418, 10.437], ["Si", 1.575, 7.747, 10.546], ["Co", 0.517, 5.759, 10.582], ["Co", 3.825, 7.455, 10.692], ["Si", 2.471, 1.744, 10.723], ["Si", 5.831, 3.715, 11.146], ["Si", 4.795, 9.478, 11.208], ["Si", 2.725, 5.461, 11.386], ["Si", 1.44, 11.312, 11.564], ["Co", 6.971, 9.267, 11.833], ["Si", 5.862, 7.259, 11.947], ["Si", 4.689, 13.11, 11.951], ["Si", 0.337, 1.473, 12.204], ["Co", 3.651, 11.092, 12.283], ["Si", 2.624, 9.083, 12.451], ["Si", 3.653, 3.281, 12.501], ["Co", 6.882, 12.998, 12.655], ["Si", 0.42, 5.172, 12.944], ["Co", 2.514, 1.331, 12.96], ["Si", 5.85, 10.967, 12.996], ["Co", 5.815, 3.189, 13.336], ["Si", 3.685, 6.955, 13.365], ["Si", 2.555, 12.807, 13.384], ["Co", 2.587, 4.986, 13.623], ["Si", 4.703, 1.178, 13.75], ["Si", 6.932, 8.791, 14.038], ["Si", 1.468, 2.998, 14.108], ["Co", 5.803, 6.787, 14.17], ["Si", 4.718, 4.793, 14.507], ["Si", 3.688, 10.623, 14.509], ["Co", 2.626, 8.577, 14.647], ["Si", 6.942, 12.454, 14.885], ["Si", 1.485, 6.592, 14.897], ["Co", 5.866, 10.444, 15.219], ["Si", 2.584, 0.782, 15.22], ["Si", 4.765, 8.438, 15.444], ["Si", 5.833, 2.613, 15.591], ["Co", 2.611, 12.283, 15.623], ["Si", 1.535, 10.258, 15.908], ["Si", 2.565, 4.458, 15.938], ["Co", 4.749, 0.605, 15.994]], "upper_crystal": {"fills_the_heights_above_A": 16.172, "vectors_A": [[-6.5102, 0.0, 0.0], [-1.085, -13.5085, 0.0], [3.2551, 1.8302, 0.427]], "atoms_A": [["Co", -1.758, 0.611, 15.959], ["Si", -3.928, 0.786, 15.211], ["Si", -8.269, 1.134, 13.717]]}}, "notes_on_the_results": {"doubts": ["Atoms in the middle between the two boundaries lie up to 0.2 Å from the crystal's sites, so the junction is strained where it meets the perfect crystals, and a longer cell may give other values.", "In PBEsol: a crystal's potential in the slab strays from its bulk's by over 0.15 eV somewhere, so the slab may be too short."]}, "run_times": ["r²SCAN relaxation of the bulk, in our DFT code (3 atoms): 9 s on 16 vCPUs (AMD EPYC).", "search for the boundary's low forms, on the learned potentials PET-MAD-XS and PET-MAD, 5 runs: 5,470 to 5,530 s each on 32 vCPUs (AMD EPYC, Intel Xeon).", "anneals by molecular dynamics, and relaxations with a learned potential, and not DFT, 3 runs (210 to 225 atoms): 228 to 331 s each on one shared H100.", "r²SCAN relaxation of a form of the boundary, in our DFT code, 23 runs (204 to 228 atoms): 12 to 19 s each on one H100.", "r²SCAN single points of the grains' perfect crystals, in our DFT code, 2 runs (3 atoms): 8 to 19 s each on one H100.", "r²SCAN relaxation of a form of the boundary, in our DFT code, 2 runs (213 atoms): 263 to 351 s each on 16 vCPUs (Intel Xeon 6975P-C, Intel Xeon Platinum 8488C).", "r²SCAN single point of the bicrystal, in our DFT code, 2 runs (225 atoms): 49 to 63 s each on one H100.", "PBEsol relaxation of the bulk, in our DFT code (3 atoms): 7 s on 16 vCPUs (AMD EPYC).", "PBEsol single point of the bicrystal, in our DFT code, in which at least one calculation stopped for want of memory: 1,318 s on 16 vCPUs (Intel Xeon 6975P-C).", "PBEsol single point of the bicrystal, in our DFT code (225 atoms): 30 s on one H100.", "PBEsol single points of the grains' perfect crystals, in our DFT code (3 atoms): 35 s on 16 vCPUs (AMD EPYC 9755).", "RPBE relaxation of the bulk, in our DFT code (3 atoms): 10 s on 16 vCPUs (AMD EPYC).", "RPBE single point of the bicrystal, in our DFT code (225 atoms): 1,230 s on 16 vCPUs (Intel Xeon 6975P-C).", "RPBE single points of the grains' perfect crystals, in our DFT code (3 atoms): 88 s on 16 vCPUs (Intel Xeon).", "r²SCAN transmission in our DFT code, 2 runs (323 atoms): 133 to 136 s each on one H100.", "PBEsol transmission in our DFT code (323 atoms): 100 s on one H100.", "LAK transmission in our DFT code (323 atoms): 169 s on one H100."]}